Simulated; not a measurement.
{"formula": "NaNpO2(AsO4)", "space_group": "P-1", "property": "magnetic ground state among collinear orders", "method": {"name": "r²SCAN+U (U = 1 eV on Np)", "program": "dft", "known_error": "Our tests don't give its error for the magnetic order of a compound of Np or Pu, and it can choose the wrong order, or give one to a crystal that really has none."}, "notes": ["The moments are spins alone, and a site's is that within a sphere whose radius is about 0.4 of its atom's shortest bond.", "A label such as Np1 counts that element's sites, in the structure's order.", "The values with spin–orbit coupling rest on a further run, with no atom moved and the spins started along c. All the others leave it out. A small change in an actinide's spin doesn't show that the coupling matters little.", "The moments on neptunium are the spins alone, without the orbital moment, which opposes the spin and is usually as large or larger. The real moments on neptunium, and their order, may be quite different, or they may vanish.", "With spin–orbit coupling a gap in r²SCAN+U is usually too narrow, so it needn't be nearer the real one than the gap without."], "caution": "Some of these results are doubtful; see the notes after them.", "values": {"magnetic_order": "ferromagnetic", "kind_of_order_is_decided_in_this_method": false, "net_moment_μB_per_formula_unit": 1.0, "magnetisation_T": 0.082, "site_moments_μB": {"Np1": 0.81, "Np2": 0.8, "O1": -0.04, "O2": -0.04}, "with_spin_orbit": {"sizes_of_spin_moments_μB": {"Np": 0.74}, "net_spin_moment_μB_per_formula_unit": 0.93}, "without_it_on_the_same_k_points": {"sizes_of_spin_moments_μB": {"Np": 0.8}, "net_spin_moment_μB_per_formula_unit": 1.0}, "list_of_orders": [{"order": "spins opposed in none of the Np1–Np1 pairs at 5.38 Å, all of the Np1–Np2 pairs at 5.47 Å and all of the Np1–Np1 pairs at 5.72 Å", "energy_meV_per_magnetic_atom": -0.1}, {"order": "spins opposed in all of the Np1–Np1 pairs at 5.38 Å, none of the Np1–Np2 pairs at 5.47 Å and all of the Np1–Np1 pairs at 5.72 Å", "energy_meV_per_magnetic_atom": 0.0}, {"order": "spins opposed in all of the Np1–Np1 pairs at 5.38 Å, none of the Np1–Np2 pairs at 5.47 Å and none of the Np1–Np1 pairs at 5.72 Å", "energy_meV_per_magnetic_atom": 0.0}, {"order": "parallel spins", "energy_meV_per_magnetic_atom": 0}]}, "structure": {"cell": {"a": 5.383, "b": 5.718, "c": 9.607, "alpha": 92.41, "beta": 98.38, "gamma": 103.65}, "sites": [["Na", "2i", 0.0799, 0.4752, 0.7898], ["Np", "1a", 0, 0, 0], ["Np", "1h", 0.5, 0.5, 0.5], ["As", "2i", 0.4408, 0.0235, 0.737], ["O", "2i", 0.191, 0.4269, 0.3937], ["O", "2i", 0.1827, 0.3064, 0.0174], ["O", "2i", 0.2554, 0.8953, 0.855], ["O", "2i", 0.2452, 0.8874, 0.1855], ["O", "2i", 0.3434, 0.2638, 0.6756], ["O", "2i", 0.3945, 0.8058, 0.6065]], "relaxed_in": "r²SCAN+U (U = 1 eV on Np)", "starting_structure": "a guess, made by putting other elements into another crystal's structure, and relaxing or resizing it with learned potentials"}, "ground_state": {"method": "r²SCAN+U", "program": "dft", "energy_above_hull_meV_per_atom": 0}, "notes_on_the_results": {"notes": ["By their coarse meshes of k-points, the list's energies can be several meV off.", "The lowest orders that were compared lie within 1 meV per magnetic atom of each other, so in this method the crystal would order only below about 10 K, if at all, unless other pairs of spins couple more strongly.", "The magnetic order is undecided, since the lowest states are too close to rank with confidence. One of them has opposed spins and no net moment, and the values are for another.", "No state is clearly lower than this one, of those found from 13 collinear starts. The list's distances and energies, per Np, are from rougher runs with fewer k-points, on the structure relaxed from parallel spins. With the full k-points, and relaxed only where that promised a gain, the best other state lies 0.1 meV per Np lower. That is so slight that parallel spins are shown by convention. The gap depends on the order: in r²SCAN+U and on the same k-points, another state, with opposed spins and no net moment, has a gap that is 0.10 eV wider. The list leaves out further states, from 0.0 up.", "The electrons with a U may settle in several states, and this is the lowest that a search found in this cell."]}}